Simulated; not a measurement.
{"formula": "SrRuO3", "space_group": "P2_1/m", "property": "altermagnetism and spin splitting", "method": {"name": "r²SCAN", "program": "dft", "known_error": "Its classing of a given order agreed with a second analysis for all 137 antiferromagnets in our tests, so it is as sure as the calculated order and structure."}, "notes": ["The remaining notes are on the crystal's structure and ground state.", "r²SCAN can choose the wrong magnetic order, or give one to a crystal that really has none."], "caution": "The crystal's structure or ground state is in some doubt; see the notes after the results.", "structure": {"cell": {"a": 6.19, "b": 3.241, "c": 6.656, "beta": 101.65}, "sites": [["Sr", "2e", 0.1771, 0.25, 0.2772], ["Ru", "2e", 0.6689, 0.25, 0.1635], ["O", "2e", 0.1388, 0.25, 0.8735], ["O", "2e", 0.5487, 0.25, 0.8483], ["O", "2e", 0.7573, 0.25, 0.4417]], "relaxed_in": "r²SCAN", "starting_structure": "a calculated one from the Alexandria database"}, "values": {"is_altermagnet": false, "largest_spin_moment_within_a_sphere_μB": 0.97}, "measured": ["Measured on SrRuO3 (perovskite, Pnma): ordered moment 1.4 μB (for Ru, neutron diffraction).", "Measured on SrRuO3 (Pnma): ordered moment 1.4 μB (for Ru, neutron powder diffraction)."], "ground_state": {"method": "r²SCAN", "program": "dft", "energy_above_hull_meV_per_atom": 67, "magnetic_order": "antiferromagnetic"}, "notes_on_the_results": {"notes": ["In the calculated order, spins are parallel out to 5.27 Å, and opposed in half of the Ru–Ru pairs at 5.56 Å and in all at 5.66 Å. The real crystal's pattern can be another.", "It isn't an altermagnet, since a translation takes one spin's atoms to the other's, which makes the two spins' bands the same at every k-point. None of the orders that were searched is one.", "The remaining notes are on the crystal's structure and ground state.", "The crystal lies 67 meV per atom above another structure of this formula, one from the Materials Project in space group Pnma.", "Without a U, the gap in r²SCAN of a compound with moments on an open d shell can be several times too narrow.", "The ground state leaves out spin–orbit coupling, which is strong on Ru, and can change or remove the moments, and with them the order and any gap."]}}